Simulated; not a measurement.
{"formula": "Ca2Pd2Ag3", "space_group": "C2/m", "property": "electric field gradients and quadrupole couplings", "method": {"name": "r²SCAN", "program": "our DFT code", "known_error": "In our tests on 74 crystals, 83 quadrupole couplings of various elements lay typically 10% from the measured ones, and within 25% four times in five, though small ones can be far off."}, "notes": ["The gradients are for atoms at rest. Vzz is the tensor's principal value of largest size. A coupling is the size of eQVzz/h, for the isotope's tabulated quadrupole moment Q (Stone, IAEA, INDC(NDS)-0833, 2021). A site's number counts its element's sites in the structure's order.", "The gradient at Pd is what is left of large parts that cancel. In our repeats of gradients over 0.3 × 10²¹ V/m² that passed our other checks, our DFT code's and VASP's sizes differed by over a quarter at 3 of 36 sites of Pd and 12 of 55 of Pt."], "caution": "Some of these results are doubtful; see the notes after them.", "structure": {"cell": {"a": 9.929, "b": 4.139, "c": 7.113, "beta": 97.05}, "sites": [["Ca", "4i", 0.3776, 0, 0.6659], ["Pd", "4i", 0.0897, 0, 0.6538], ["Ag", "2a", 0, 0, 0], ["Ag", "4i", 0.3108, 0, 0.1088]], "relaxed_in": "r²SCAN", "starting_structure": "a calculated one from the Alexandria database"}, "values": {"sites": {"Ca": {"Vzz_1e21_V_per_m2": 1.37, "asymmetry": 0.64, "Vzz_axis": "at 72° to its shortest bond (to Pd)", "isotope": "43Ca", "quadrupole_coupling_size_MHz": 1.35, "highest_NQR_line_MHz": 0.276}, "Pd": {"Vzz_1e21_V_per_m2": -10.0, "asymmetry": 0.78, "isotope": "105Pd", "quadrupole_coupling_size_MHz": 160, "highest_NQR_line_MHz": 43.8}, "Ag1": {"Vzz_1e21_V_per_m2": -10.6, "asymmetry": 0.04}, "Ag2": {"Vzz_1e21_V_per_m2": 8.77, "asymmetry": 0.35}}}, "ground_state": {"method": "r²SCAN", "program": "our DFT code", "energy_above_hull_meV_per_atom": 43, "magnetic_order": "none"}, "notes_on_the_results": {"notes": ["At Pd, Ag1 and Ag2, a coarser mesh of k-points may change the gradient by up to a quarter, or by 0.04 × 10²¹ V/m² where it is small."]}, "run_times": {"this_property": ["Our DFT code, r²SCAN single point with electric field gradients, 2 runs (7 atoms): 17 s (1,470 k-points) and 31 s (2,916 k-points) on 16 vCPUs (AMD EPYC)."]}}